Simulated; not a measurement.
{"formula": "InP3O9", "space_group": "Cc", "property": "band gap under pressure", "method": {"name": "r²SCAN, from cells of slightly less and more volume with the shape and atoms relaxed, at 0 K", "program": "dft", "known_error": "In our tests of r²SCAN on nine mostly stiff crystals without moments, the gap's dE/d ln V was on average 1.0 eV from the measured one and its dE/dP 7 meV per GPa, though a soft crystal's error per GPa can be many times that."}, "notes": ["The remaining notes are on the crystal's structure and ground state.", "The gap in r²SCAN is typically 20 to 30% too narrow, by our tests."], "caution": "Some of these results are doubtful; see the notes after them.", "values": {"gap_slope_with_pressure_meV_per_GPa": null, "gap_slope_with_log_volume_eV": null, "least_direct_gap_slope_with_log_volume_eV": null, "hydrostatic_bulk_modulus_GPa": 47.1}, "structure": {"cell": {"a": 13.616, "b": 6.611, "c": 9.703, "beta": 127.56}, "sites": [["In", "4a", 0, 0.2352, 0], ["P", "4a", 0.1447, 0.1045, 0.8289], ["P", "4a", 0.2438, 0.4291, 0.7293], ["P", "4a", 0.355, 0.0835, 0.671], ["O", "4a", 0.0367, 0.1198, 0.831], ["O", "4a", 0.1359, 0.0478, 0.2086], ["O", "4a", 0.1605, 0.4167, 0.0973], ["O", "4a", 0.1685, 0.3211, 0.785], ["O", "4a", 0.2599, 0.2599, 0.6267], ["O", "4a", 0.27, 0.073, 0.0189], ["O", "4a", 0.3661, 0.4944, 0.8902], ["O", "4a", 0.397, 0.0142, 0.3372], ["O", "4a", 0.4523, 0.1621, 0.6598]], "relaxed_in": "r²SCAN", "starting_structure": "a calculated one from the Materials Project"}, "ground_state": {"method": "r²SCAN", "program": "dft", "energy_above_hull_meV_per_atom": 0, "band_gap_eV": 5.42, "magnetic_order": "none"}, "notes_on_the_results": {"notes": ["With 2% less and more volume (steps of 0.02 in ln V), and the shape and atoms relaxed, the pressure changes by +0.96 and −0.92 GPa, which is a bulk modulus of 47.1 GPa. Each 1% of volume changes a by 0.30%, b by 0.20% and c by 0.31%, and the angles too.", "The r²SCAN gap changes by +53 meV when squeezed and by −61 meV when stretched. Those make no single slope. The squeezed side alone gives a dE/d ln V of −2.63 eV and the stretched side −3.06, and neither counts as a result.", "The least direct gap changes by +53 meV when squeezed and by −61 meV when stretched. Those make no single slope. The squeezed side alone gives a dE/d ln V of −2.63 eV and the stretched side −3.06, and neither counts as a result."]}, "run_times": {"this_property": ["r²SCAN relaxation in a fixed cell, 7 runs (26 atoms, 120 k-points): from 30 s (4 steps) to 64 s (7 steps) on 16 vCPUs (AMD EPYC), summing to 4.8 min.", "r²SCAN single point with band energies, 3 runs (26 atoms, 36 k-points, bands at 47 k-points): 14 to 16 s each on 16 vCPUs (AMD EPYC), summing to 45 s.", "Together these used 88 vCPU-minutes."]}}